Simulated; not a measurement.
{"formula": "BaBr2", "space_group": "P-62m", "property": "relaxed structure and formation energy", "method": {"name": "r²SCAN+rVV10", "program": "dft", "known_error": "On compounds with a large volume per atom in our tests, it missed measured formation enthalpies by 0.06 eV per atom and volumes by 1.7% on average. Its competing phases and elements may have used any of our builds. Put on one zero, their energies agreed within 0.13 meV per atom in nine of ten, but about one magnetic run in fifty ended in another state."}, "notes": ["A learned potential took the relaxation's first steps, and DFT finished it. No distortion of lower symmetry was looked for, except any that an order of spins or orbitals brings, so the crystal may be unstable against one.", "The hull is built from a list of measured and predicted phases of these elements, in the same method. Most of those were relaxed by a learned potential and then loosely by DFT, which in a few left the potential's cell as it was.", "A label such as Ba1 counts that element's sites, in the structure's order.", "The formation energy is relative to bcc Ba and solid Br₂.", "The gap of a halide in r²SCAN+rVV10 is typically 25 to 35% too narrow, by our tests."], "structure": {"cell": {"a": 8.482, "c": 4.826}, "sites": [["Ba", "1a", 0, 0, 0], ["Ba", "2d", "1/3", "2/3", 0.5], ["Br", "3f", 0.4093, 0, 0], ["Br", "3g", 0.7435, 0, 0.5]], "relaxed_in": "r²SCAN+rVV10", "before_relaxation": {"source": "a calculated one from the Materials Cloud three-dimensional crystals database, as copied in the data set Massive Atomic Diversity", "space_group": "P-62m", "cell": {"a": 8.409, "c": 4.782}, "sites": [["Ba", "1a", 0, 0, 0], ["Ba", "2d", "1/3", "2/3", 0.5], ["Br", "3f", 0.4089, 0, 0], ["Br", "3g", 0.7434, 0, 0.5]]}}, "values": {"formation_energy_eV_per_atom": -2.555, "energy_above_hull_meV_per_atom": 0, "cohesive_energy_eV_per_atom": 4.28, "band_gap_eV": 4.25, "gap_is_direct": true, "least_direct_gap_eV": 4.25, "density_g_per_cm3": 4.92, "volume_Å3_per_atom": 33.4, "magnetic_order": "none", "dimensions_of_bonding": 3, "is_polar": false, "nearest_neighbours_Å": {"Ba–Br": 3.2}, "neighbours": {"Ba1": "9 Br (6 at 3.25 and 3 at 3.47 Å) [BaBr₉ tricapped trigonal prism]", "Ba2": "9 Br (3 at 3.20 and 6 at 3.52 Å) [BaBr₉ tricapped trigonal prism]", "Br1": "5 Ba (1 at 3.47 and 4 at 3.52 Å)", "Br2": "4 Ba (2 at 3.20 and 2 at 3.25 Å)"}, "lowest_mixture_of_other_formulas": [{"formula": "BaBr3", "space_group": "P2_1/m", "share_of_atoms": 0.833, "formation_energy_eV_per_atom": -1.879, "structure_is_from": "Alexandria"}, {"formula": "Ba3Br", "space_group": "R-3m", "share_of_atoms": 0.167, "formation_energy_eV_per_atom": -0.94, "structure_is_from": "Alexandria"}], "energy_above_that_mixture_meV_per_atom": -832}, "measured": ["Measured on BaBr2 (Pnma): cohesive energy 275.8 kcal/mol.", "Measured on BaBr2 (Pnma): cohesive energy 3.97 eV per atom.", "Measured on BaBr2 (Pnma): cohesive energy 4.04 eV per atom (heats of formation).", "Measured on BaBr2 (Pnma): density 4.79 g/cm³.", "Measured on BaBr2 (Pnma): density 4781 kg/m³ (297 K).", "Measured on BaBr2 (C23, Pnma): density 4.781 g/cm³.", "Measured on BaBr2 (Pnma): formation enthalpy -180.38 kcal/mol (298 K).", "Measured on BaBr2 (Pnma): formation enthalpy -757.3 kJ/mol (298 K).", "Measured on BaBr2 (Pnma): formation enthalpy -180.4 kcal/mol, or -2.608 eV/atom (298 K).", "Measured on BaBr2 (Pnma): volume 33.90 Å³/atom (diffraction)."], "notes_on_the_results": {"notes": ["Through its 9 Br, Ba1 shares faces with 2 Ba, and edges with 12 Ba. Through its 9 Br, Ba2 shares faces with 5 Ba, edges with 6 Ba, and corners with 6 Ba.", "Another structure of this formula, a measured one (COD 1527183) in space group Pnma, lies 1 meV per atom below the crystal, which counts as a tie, and has nearly the same volume.", "The relaxed crystal is itself among the listed phases, one built by analogy with a form of BaCl₂.", "No moments survive from a start with parallel spins.", "The band gap is direct, at Γ."]}, "run_times": {"relaxation_and_ground_state": ["r²SCAN+rVV10 single point, 2 runs (9 atoms): 11 s (45 k-points, spin-polarised) and 17 s (200 k-points) on 4 vCPUs (AMD EPYC).", "r²SCAN+rVV10 relaxation (9 atoms, 45 k-points, 4 steps): 10 s on 4 vCPUs (AMD EPYC).", "r²SCAN+rVV10 single point with band energies, 2 runs (9 atoms, 45 k-points): 8 s (bands at 3 k-points) and 19 s (bands at 49 k-points) on 4 vCPUs (AMD EPYC).", "Together these used 4.3 vCPU-minutes."]}}